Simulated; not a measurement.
{"formula": "K2Ag2UTe4", "space_group": "C2/m", "property": "magnetic ground state among collinear orders", "method": {"name": "r²SCAN+rVV10", "program": "dft", "known_error": "On compounds of Ce, Yb and the actinides in our tests, it told rightly whether a magnet has a net moment or is an antiferromagnet in 29 of 41, and gave moments to 30 of 43 that have no magnetic order. Its competing phases and elements may have used any of our builds. Put on one zero, their energies agreed within 0.13 meV per atom in nine of ten, but about one magnetic run in fifty ended in another state."}, "notes": ["The moments are spins alone, and a site's is that within a sphere whose radius is about 0.4 of its atom's shortest bond.", "A label such as Te1 counts that element's sites, in the structure's order.", "The values with spin–orbit coupling rest on a further run, with no atom moved and the spins started along c. All the others leave it out. A small change in an actinide's spin doesn't show that the coupling matters little.", "A partly filled 5f shell has several states in r²SCAN, and a calculation can end in one that is up to 0.1 eV per atom above the lowest, with another gap and another ranking of the magnetic orders. In our tests, r²SCAN's volumes for metals with moments on uranium ran from 4% too small to 7% too large.", "The moments on uranium are the spins alone, without the orbital moment, which opposes the spin and is usually as large or larger. The real moments on uranium, and their order, may be quite different, and in many such metals they vanish.", "DFT can miss strong correlation in the 5f bands of uranium, so the real states at the Fermi level may be quite different.", "The ground state's band edges weren't searched for again with spin–orbit coupling, so its gap with that may be too wide. The ground state's two gaps alone don't show whether spin–orbit coupling has inverted the bands.", "r²SCAN+rVV10 can give a metal moments that are too large, or that the real one lacks, and can choose the wrong order."], "caution": "Some of these results are doubtful; see the notes after them.", "values": {"magnetic_order": "antiferromagnetic", "kind_of_order_is_decided_in_this_method": true, "net_moment_μB_per_formula_unit": 0.0, "site_moments_μB": {"U": [2.26, -2.26], "Te1": [0.05, -0.05], "Te2": [0.06, -0.06]}, "with_spin_orbit": {"sizes_of_spin_moments_μB": {"U": 2.05}}, "without_it_on_the_same_k_points": {"sizes_of_spin_moments_μB": {"U": 2.2}}, "list_of_orders": [{"order": "the ground state's order (spins opposed in none of the U–U pairs at 4.47 Å, all at 8.37 Å and none at 8.40 Å)", "energy_meV_per_magnetic_atom": -46}, {"order": "spins opposed in all of the U–U pairs at 4.47 Å, half at 8.37 Å and all at 8.40 Å", "energy_meV_per_magnetic_atom": -34}, {"order": "spins opposed in all of the U–U pairs at 4.47 Å, half at 8.37 Å and none at 8.40 Å", "energy_meV_per_magnetic_atom": -34}, {"order": "spins opposed in none of the U–U pairs at 4.47 Å, all at 8.37 Å and all at 8.40 Å", "energy_meV_per_magnetic_atom": -22}, {"order": "parallel spins", "energy_meV_per_magnetic_atom": 0}]}, "structure": {"cell": {"a": 16.155, "b": 4.464, "c": 8.398, "beta": 110.56}, "sites": [["K", "4i", 0.1327, 0, 0.5735], ["Ag", "4i", 0.3147, 0, 0.0098], ["U", "2a", 0, 0, 0], ["Te", "4i", 0.1993, 0, 0.2077], ["Te", "4i", 0.4878, 0, 0.2456]], "relaxed_in": "r²SCAN+rVV10", "starting_structure": "a calculated one from the Alexandria database"}, "ground_state": {"method": "r²SCAN+rVV10", "program": "dft", "energy_above_hull_meV_per_atom": 0}, "notes_on_the_results": {"notes": ["By their coarse meshes of k-points, the list's energies can be several meV off.", "Spins are parallel out to 4.46 Å, and opposed in all of the U–U pairs at 8.38 Å and in none at 8.40 Å. The spins form alternating (100) layers, 7.6 Å apart.", "This is the lowest state found from seven collinear starts. The list's distances and energies, per U, are from rougher runs with fewer k-points, on the structure relaxed from parallel spins. With the two compared states relaxed and with the full k-points, this state lies 7.4 meV per U below parallel spins. The list leaves out further states, from −0.3 up.", "The list's differences are far larger than the final runs', so its states probably have other fillings of the orbitals, and those differences aren't couplings of the spins."]}}